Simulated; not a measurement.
{"formula": "GaF3", "space_group": "Pm-3m", "property": "orbital make-up of the electronic states", "method": {"name": "r²SCAN, with Löwdin's projections of the states", "program": "our DFT code", "known_error": "In our tests on 61 crystals, our DFT code and VASP agreed within 0.05 eV on a centre and 1 point on a share nine times in ten, but another choice of orbitals often changes a share by 10 to 60% of itself, and typically moves a centre by 0.1 eV, or by 0.3 for an early metal's d and 0.7 for a metal's p."}, "notes": ["Our DFT code projects the states on free atoms' orbitals, made orthogonal by Löwdin's method, and our own script averages over energy, so counts and shares are approximate.", "A shell's centre is the mean energy of the middle 80% of its filled states, over all its element's atoms, and its marks are the means around their 10% and 90% points. Its count includes its share of the bonds, so a formally empty shell has one too.", "What a shell has below the lowest energy that is counted, as in the 2s bands of N, O and F, is left out, so its count can be short.", "Energies are from the valence-band top, and states are counted down to −12 eV, or −17 for Ga 4s. A shell may have gaps between its marks, so its centre is a mean and needn't be a level. Weight in a distant band can pull a mark far out, and the centre too.", "The shares of the highest filled and the lowest empty state are means over any states that are degenerate with them. Those within 0.3 eV can differ, since a flatter band nearby can outweigh that state.", "The rest of the states lies in shells that aren't named, such as most elements' outer s, or in no orbital, as between the atoms.", "The remaining notes are on the crystal's structure and ground state.", "The gap of a halide in r²SCAN is typically 25 to 35% too narrow, by our tests."], "structure": {"cell": {"a": 3.761}, "sites": [["Ga", "1a", 0, 0, 0], ["F", "3d", 0.5, 0, 0]], "relaxed_in": "r²SCAN", "starting_structure": "a calculated one from the Alexandria database"}, "values": {"filled_shells": {"Ga 4s": {"electrons_per_atom": 0.4, "centre_eV": -5.65, "lower_mark_eV": -7.0, "upper_mark_eV": -3.8}, "Ga 4p": {"electrons_per_atom": 0.6, "centre_eV": -3.2, "lower_mark_eV": -5.0, "upper_mark_eV": -1.6}, "F 2p": {"electrons_per_atom": 5.6, "centre_eV": -1.58, "lower_mark_eV": -4.6, "upper_mark_eV": -0.4}}, "shares_within_0.3_eV_of_the_valence_band_top_percent": {"F 2p": 100}, "shares_within_0.3_eV_of_the_conduction_band_bottom_percent": {"Ga 4s": 76, "Ga 4p": 2, "F 2p": 2, "the rest": 20}, "shares_of_the_highest_filled_state_percent": {"F 2p": 100}, "shares_of_the_lowest_empty_state_percent": {"Ga 4s": 79, "the rest": 21}}, "ground_state": {"method": "r²SCAN", "program": "our DFT code", "energy_above_hull_meV_per_atom": 29, "magnetic_order": "none"}, "notes_on_the_results": {"notes": ["The remaining notes are on the crystal's structure and ground state.", "The crystal lies 29 meV per atom above another structure of this formula, a measured one (COD 8100893) in space group R-3c."]}, "run_times": {"this_property": ["Our DFT code, r²SCAN single point with density of states (4 atoms, 7×7×7 k-mesh, 15×15×15 k-mesh for the density of states): 5 s on 4 vCPUs (Intel Xeon)."]}}